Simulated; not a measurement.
{"formula": "SrYAgIn", "space_group": "F-43m", "property": "relaxed structure and formation energy", "method": {"name": "r²SCAN", "program": "dft", "known_error": "On alloys and other crystals with few anions or none in our tests, it missed measured formation enthalpies by 0.05 eV per atom and volumes by 1.5% on average. Its competing phases and elements may have used any of our builds. Put on one zero, their energies agreed within 0.13 meV per atom in nine of ten, but about one magnetic run in fifty ended in another state."}, "notes": ["A learned potential took the relaxation's first steps, and DFT finished it. No distortion of lower symmetry was looked for, except any that an order of spins or orbitals brings, so the crystal may be unstable against one.", "The hull is built from a list of measured and predicted phases of these elements, in the same method. Most of those were relaxed by a learned potential and then loosely by DFT, which in a few left the potential's cell as it was.", "In our tests the cohesive energies of 22 transition metals missed by 0.4 eV per atom on average, and a compound carries its elements' errors in proportion.", "The states at the Fermi level are averaged over about 0.1 eV.", "Our list of phases has no other structure of this formula, so none was compared."], "structure": {"cell": {"a": 7.657}, "sites": [["Sr", "4a", 0, 0, 0], ["Y", "4b", 0.5, 0.5, 0.5], ["Ag", "4c", 0.25, 0.25, 0.25], ["In", "4d", 0.75, 0.75, 0.75]], "relaxed_in": "r²SCAN", "before_relaxation": {"source": "a calculated one from the Alexandria database", "space_group": "F-43m", "cell": {"a": 7.693}, "sites": [["Sr", "4a", 0, 0, 0], ["Y", "4b", 0.5, 0.5, 0.5], ["Ag", "4c", 0.25, 0.25, 0.25], ["In", "4d", 0.75, 0.75, 0.75]]}}, "values": {"formation_energy_eV_per_atom": -0.375, "energy_above_hull_meV_per_atom": 86, "cohesive_energy_eV_per_atom": 3.17, "band_gap_eV": 0.0, "states_at_fermi_level_per_eV_per_atom": 0.71, "unenhanced_sommerfeld_coefficient_mJ_per_K2_per_mol_of_atoms": 1.68, "density_g_per_cm3": 5.91, "volume_Å3_per_atom": 28.06, "magnetic_order": "none", "dimensions_of_bonding": 3, "is_polar": false, "nearest_neighbours_Å": {"Sr–Ag": 3.32, "Sr–In": 3.32, "Y–Ag": 3.32}, "neighbours": {"Sr": "4 Ag at 3.32 Å, 4 In at 3.32 Å and 6 Y at 3.83 Å", "Y": "4 Ag at 3.32 Å, 4 In at 3.32 Å and 6 Sr at 3.83 Å", "Ag": "4 Y at 3.32 Å and 4 Sr at 3.32 Å", "In": "4 Sr at 3.32 Å and 4 Y at 3.32 Å"}, "shortest_distances_of_other_pairs_Å": {"Ag–In": 3.83}, "lowest_mixture_of_other_formulas": [{"formula": "Y2AgIn", "space_group": "Fm-3m", "share_of_atoms": 0.5, "formation_energy_eV_per_atom": -0.495, "structure_is_by_analogy": true}, {"formula": "SrAg", "space_group": "Pnma", "share_of_atoms": 0.25, "formation_energy_eV_per_atom": -0.289, "structure_is_from": "the Materials Project"}, {"formula": "SrIn", "space_group": "Fdd2", "share_of_atoms": 0.25, "formation_energy_eV_per_atom": -0.564, "structure_is_from": "the Materials Project"}], "energy_above_that_mixture_meV_per_atom": 86}, "notes_on_the_results": {"notes": ["The formation energy is relative to fcc Sr (ferromagnetic in r²SCAN, unlike the real metal; the moments lower that metal by about 8 meV per Sr atom), hcp Y (ferromagnetic in r²SCAN, unlike the real metal; the moments lower that metal by about 40 meV per Y atom), fcc Ag and tetragonal In.", "No lower state came from starting with parallel or opposed spins."]}, "run_times": {"relaxation_and_ground_state": ["The learned potential PET-MAD, first guess at the structure, which DFT may not use (4 atoms): 14 s on 4 vCPUs (AMD EPYC).", "r²SCAN single point, 9 runs: from 6 s (4 atoms, 432 k-points, light settings) to 52 s (8 atoms, 256 k-points, spin-polarised, light settings) on 4 vCPUs (Intel Xeon), summing to 2.9 min.", "r²SCAN relaxation, 2 runs (4 atoms, 3 steps): 13 s (7×7×7 k-mesh) and 29 s (12×12×12 k-mesh) on 4 vCPUs (Intel Xeon).", "r²SCAN single point with band energies (4 atoms, 432 k-points, bands at 72 k-points): 20 s on 4 vCPUs (Intel Xeon).", "Together these used 17 vCPU-minutes."]}}